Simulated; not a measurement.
{"formula": "Sc5Ga2Te", "space_group": "I4/mcm", "property": "orbital make-up of the electronic states", "method": {"name": "r²SCAN, with Löwdin's projections of the states", "program": "our DFT code", "known_error": "In our tests on 61 crystals, our DFT code and VASP agreed within 0.05 eV on a centre and 1 point on a share nine times in ten, but another choice of orbitals often changes a share by 10 to 60% of itself, and typically moves a centre by 0.1 eV, or by 0.3 for an early metal's d and 0.7 for a metal's p."}, "notes": ["Our DFT code projects the states on free atoms' orbitals, made orthogonal by Löwdin's method, and our own script averages over energy, so counts and shares are approximate.", "A shell's centre is the mean energy of the middle 80% of its filled states, over all its element's atoms, and its marks are the means around their 10% and 90% points. Its count includes its share of the bonds, so a formally empty shell has one too.", "Energies are from the Fermi level, and states are counted down to −17 eV. A shell may have gaps between its marks, so its centre is a mean and needn't be a level. Weight in a distant band can pull a mark far out, and the centre too.", "Densities of states are of both spins, and are converged to about 5%, except beside narrow peaks and in dips. Those at the Fermi level are averaged over about 0.1 eV, so beside a steep edge they take in its tail.", "The rest of the states lies in shells that aren't named, such as most elements' outer s, or in no orbital, as between the atoms. Most metals' empty p shells aren't projected on, so their neighbours' counts and shares take in part of that weight.", "The d shell of Sc is wide enough to take in part of the neighbours' states, so its weight in the filled states and at the Fermi level can be too high.", "These states are calculated without spin–orbit coupling, which would split Te 5p.", "The remaining notes are on the crystal's structure and ground state.", "r²SCAN can give a metal moments that are too large, or that the real one lacks, and can choose the wrong order."], "structure": {"cell": {"a": 7.279, "c": 12.985}, "sites": [["Sc", "4c", 0, 0, 0], ["Sc", "16l", 0.1625, 0.6625, 0.1439], ["Ga", "8h", 0.3684, 0.8684, 0], ["Te", "4a", 0, 0, 0.25]], "relaxed_in": "r²SCAN", "starting_structure": "a calculated one from the Alexandria database"}, "values": {"filled_shells": {"Sc 3d": {"electrons_per_atom": 1.9, "centre_eV": -1.44, "lower_mark_eV": -5.2, "upper_mark_eV": -0.2}, "Ga 4s": {"electrons_per_atom": 1.2, "centre_eV": -6.48, "lower_mark_eV": -8.0, "upper_mark_eV": -3.8}, "Ga 4p": {"electrons_per_atom": 2.8, "centre_eV": -1.97, "lower_mark_eV": -5.1, "upper_mark_eV": -0.7}, "Te 5s": {"electrons_per_atom": 1.7, "centre_eV": -12.91, "lower_mark_eV": -13.0, "upper_mark_eV": -11.5}, "Te 5p": {"electrons_per_atom": 4.5, "centre_eV": -4.77, "lower_mark_eV": -5.5, "upper_mark_eV": -3.2}}, "states_at_the_fermi_level_per_eV_per_atom": 0.72, "mean_states_per_eV_per_atom_in_ranges_from_the_fermi_level": {"−1.5 to 0 eV": 0.79, "−0.3 to 0 eV": 0.85, "0 to 0.3 eV": 0.79, "0 to 1.5 eV": 0.82}, "shares_at_the_fermi_level_percent": {"Sc 3d": 85, "Ga 4p": 5, "Te 5p": 1, "the rest": 8}, "states_at_the_fermi_level_per_eV_per_atom_of_its_element": {"Sc 3d": 0.98, "Ga 4s": 0.007, "Ga 4p": 0.16, "Te 5s": 0.007, "Te 5p": 0.031}}, "ground_state": {"method": "r²SCAN", "program": "our DFT code", "energy_above_hull_meV_per_atom": 28, "magnetic_order": "ferromagnetic"}, "notes_on_the_results": {"notes": ["Within 1.5 eV of the Fermi level the density of states, per eV and atom and averaged over about 0.1 eV, is highest (1.27) at +0.60 eV. It stays above half of that from −1.53 to +1.03 eV, which reaches beyond those 1.5 eV. Within 1.5 eV of the Fermi level it is lowest (0.59) at +1.45 eV."]}, "run_times": {"this_property": ["Our DFT code, r²SCAN single point with density of states (16 atoms, 6×6×6 k-mesh, 11×11×11 k-mesh for the density of states, spin-polarised): 3.1 min on 16 vCPUs (Intel Xeon)."]}}